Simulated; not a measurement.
{"formula": "Fe3Co", "space_group": "P2_1/m", "property": "orbital make-up of the electronic states", "method": {"name": "r²SCAN, with Löwdin's projections of the states", "program": "our DFT code", "known_error": "In our tests on 61 crystals, our DFT code and VASP agreed within 0.05 eV on a centre and 1 point on a share nine times in ten, but another choice of orbitals often changes a share by 10 to 60% of itself, and typically moves a centre by 0.1 eV, or by 0.3 for an early metal's d and 0.7 for a metal's p."}, "notes": ["Our DFT code projects the states on free atoms' orbitals, made orthogonal by Löwdin's method, and our own script averages over energy, so counts and shares are approximate.", "A shell's centre is the mean energy of the middle 80% of its filled states, over all its element's atoms, and its marks are the means around their 10% and 90% points. Its count includes its share of the bonds, so a formally empty shell has one too.", "Energies are from the Fermi level, and states are counted down to −12 eV. A shell may have gaps between its marks, so its centre is a mean and needn't be a level. Weight in a distant band can pull a mark far out, and the centre too.", "Densities of states are of both spins, and are converged to about 5%, except beside narrow peaks and in dips. Those at the Fermi level are averaged over about 0.1 eV, so beside a steep edge they take in its tail.", "The rest of the states lies in shells that aren't named, such as most elements' outer s, or in no orbital, as between the atoms. Most metals' empty p shells aren't projected on, so their neighbours' counts and shares take in part of that weight.", "The remaining notes are on the crystal's structure and ground state.", "r²SCAN puts the magnetic metals Cr, Fe and Co too low in energy beside many of their compounds, so one that has been made can seem unstable, most of all where that element is among its competing phases.", "r²SCAN can give a metal moments that are too large, or that the real one lacks, and can choose the wrong order."], "caution": "The crystal's structure or ground state is in some doubt; see the notes after the results.", "values": {"filled_shells": {"Fe 3d": {"electrons_per_atom": 6.8, "centre_eV": -2.46, "lower_mark_eV": -4.6, "upper_mark_eV": -0.8}, "Co 3d": {"electrons_per_atom": 7.7, "centre_eV": -2.97, "lower_mark_eV": -5.0, "upper_mark_eV": -1.3}}, "states_at_the_fermi_level_per_eV_per_atom": 0.42, "mean_states_per_eV_per_atom_in_ranges_from_the_fermi_level": {"−1.5 to 0 eV": 1.18, "−0.3 to 0 eV": 0.54, "0 to 0.3 eV": 0.36, "0 to 1.5 eV": 0.65}, "shares_at_the_fermi_level_percent": {"Fe 3d": 69, "Co 3d": 14, "the rest": 17}, "states_at_the_fermi_level_per_eV_per_atom_of_its_element": {"Fe 3d": 0.39, "Co 3d": 0.23}}, "structure": {"cell": {"a": 2.468, "b": 4.012, "c": 9.324, "beta": 94.78}, "sites": [["Fe", "2e", 0.0599, 0.25, 0.1892], ["Fe", "2e", 0.3107, 0.25, 0.9362], ["Fe", "2e", 0.5516, 0.25, 0.6832], ["Co", "2e", 0.8134, 0.25, 0.4372]], "relaxed_in": "r²SCAN", "starting_structure": "a calculated one from the Alexandria database"}, "ground_state": {"method": "r²SCAN", "program": "our DFT code", "energy_above_hull_meV_per_atom": 52, "magnetic_order": "ferromagnetic"}, "notes_on_the_results": {"notes": ["Within 1.5 eV of the Fermi level the density of states, per eV and atom and averaged over about 0.1 eV, is highest (1.80) at the lower end of that range. Within 1.5 eV of the Fermi level it is lowest (0.36) at +0.15 eV.", "The remaining notes are on the crystal's structure and ground state.", "Another structure of this formula, one from the Materials Project in space group P4/mmm, lies 47 meV per atom below the crystal."]}, "run_times": {"this_property": ["Our DFT code, r²SCAN single point with density of states (8 atoms, 504 k-points, 3,024-point k-mesh for the density of states, spin-polarised): 79 s on 16 vCPUs (AMD EPYC)."]}}